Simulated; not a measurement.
{"formula": "W2RuIr5", "space_group": "Amm2", "property": "Mössbauer parameters", "of": {"nucleus": "99Ru"}, "method": {"name": "r²SCAN", "program": "dft", "known_error": "In our tests its isomer shifts missed 11 measured ones by 0.06 mm/s on average, of a range of 1.9."}, "notes": ["The parameters are for atoms at rest. Velocities are for the γ ray of 89.4 keV. The coupling is eQVzz, for the excited level's tabulated quadrupole moment Q of +231 mb (Stone, IAEA, INDC(NDS)-0833, 2021).", "The isomer shift is against Ru metal, from the density at the nucleus by a straight line that is fitted to the measured shifts of 11 sites. Four of those are complex ions, which we calculated in salts of our own choice. We haven't compared this nucleus's calculated couplings with measured ones.", "Spin–orbit coupling is left out, which can move the gradients at and beside W and Ir. In our tests it moved some heavy elements' by next to nothing, and Bi's in Bi₂Se₃ by over half."], "values": {"sites": {"Ru": {"isomer_shift_mm_per_s": -0.13, "quadrupole_coupling_mm_per_s": -0.25, "Vzz_1e21_V_per_m2": -3.28, "asymmetry": 0.37, "Vzz_axis": "along a"}}}, "structure": {"cell": {"a": 4.384, "b": 5.488, "c": 9.545}, "sites": [["W", "2a", 0, 0, 0], ["W", "2b", 0.5, 0, 0.3353], ["Ru", "2a", 0, 0, 0.5006], ["Ir", "2b", 0.5, 0, 0.8332], ["Ir", "4d", 0, 0.2497, 0.7501], ["Ir", "4e", 0.5, 0.2486, 0.5832]], "relaxed_in": "r²SCAN", "starting_structure": "a calculated one from the Open Quantum Materials Database"}, "ground_state": {"method": "r²SCAN", "program": "dft", "energy_above_hull_meV_per_atom": 0, "magnetic_order": "none"}, "notes_on_the_results": {"notes": ["By Löwdin's projections, Ru's d orbitals hold 7.28 electrons, and dxy + dx²−y² − (dxz + dyz)/2 − dz² is +0.01, with z along the axis of Vzz. These counts move charge from anions to cations, so they compare only between sites with like neighbours, and to about 0.03 electron. A positive imbalance makes Vzz more positive, but uneven p orbitals, which aren't counted, often outweigh it."]}, "run_times": {"this_property": ["r²SCAN single point with electric field gradients, 2 runs (8 atoms): 22 s (1,728 k-points) and 44 s (3,510 k-points) on 16 vCPUs (AMD EPYC).", "r²SCAN single point (8 atoms, 768 k-points): 36 s on 4 vCPUs (AMD EPYC).", "Together these used 20 vCPU-minutes."]}}